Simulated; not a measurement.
{"formula": "MnAs2O7", "space_group": "P2_1", "property": "magnetic ground state among collinear orders", "method": {"name": "r²SCAN+U (U = 1.7 eV on Mn)", "program": "dft", "known_error": "On oxides and halides with a U in our tests, it told rightly whether a magnet has a net moment or is an antiferromagnet in 158 of 184, missed measured ordered moments by 0.3 μB on average, and gave an order to 10 of 11 that really have none. Its competing phases and elements may have used one too. Put on one zero, their energies agreed within 0.13 meV per atom in nine of ten, but about one magnetic run in fifty ended in another state."}, "notes": ["The moments are spins alone, and a site's is that within a sphere whose radius is about 0.4 of its atom's shortest bond.", "In our tests on oxides, the gap in r²SCAN with a U missed measured ones by 0.5 eV on average, and was about as often too wide as too narrow."], "caution": "Some of these results are doubtful; see the notes after them.", "values": {"magnetic_order": "antiferromagnetic", "kind_of_order_is_decided_in_this_method": true, "net_moment_μB_per_formula_unit": 0.0, "site_moments_μB": {"Mn": [2.6, -2.6]}, "list_of_orders": [{"order": "spins opposed in none of the Mn–Mn pairs at 4.85 Å, all at 5.22 Å, none at 5.63 Å and all at 7.16 Å", "energy_meV_per_magnetic_atom": -2.8}, {"order": "the ground state's order (spins opposed in all of the Mn–Mn pairs at 4.85 Å, all at 5.22 Å, all at 5.63 Å and all at 7.16 Å)", "energy_meV_per_magnetic_atom": -2.7}, {"order": "spins opposed in all of the Mn–Mn pairs at 4.85 Å, none at 5.22 Å, all at 5.63 Å and none at 7.16 Å", "energy_meV_per_magnetic_atom": -1.5}, {"order": "spins opposed in all of the Mn–Mn pairs at 4.85 Å, half at 5.22 Å, half at 5.63 Å and all at 7.16 Å", "energy_meV_per_magnetic_atom": -1.5}, {"order": "parallel spins", "energy_meV_per_magnetic_atom": 0}]}, "structure": {"cell": {"a": 4.855, "b": 7.86, "c": 7.156, "beta": 105.8}, "sites": [["Mn", "2a", 0.2235, 0, 0.2321], ["As", "2a", 0.2201, 0.7341, 0.5991], ["As", "2a", 0.3948, 0.3258, 0.0047], ["O", "2a", 0.0748, 0.1928, 0.3297], ["O", "2a", 0.1013, 0.8433, 0.393], ["O", "2a", 0.133, 0.4687, 0.9559], ["O", "2a", 0.3061, 0.1219, 0.028], ["O", "2a", 0.3949, 0.8119, 0.1461], ["O", "2a", 0.4126, 0.886, 0.7607], ["O", "2a", 0.4189, 0.5601, 0.5899]], "relaxed_in": "r²SCAN+U (U = 1.7 eV on Mn)", "starting_structure": "a guess, made by putting other elements into another crystal's structure, and relaxing or resizing it with learned potentials"}, "ground_state": {"method": "r²SCAN+U", "program": "dft", "energy_above_hull_meV_per_atom": 15}, "notes_on_the_results": {"notes": ["By their coarse meshes of k-points, the list's energies can be several meV off.", "The crystal lies 15 meV per atom above another structure of this formula, one from our own calculations in space group P-1.", "Spins are opposed in all of the Mn–Mn pairs at 4.85 Å and in all at 5.22 Å. The spins form alternating (101) layers, 3.5 Å apart.", "This is the lowest state found from 13 collinear starts. The list's distances and energies, per Mn, are from rougher runs with fewer k-points, on the structure relaxed from parallel spins. With the full k-points, and relaxed only where that promised a gain, this state lies 2.7 meV per Mn below parallel spins. Relaxing this order promised next to no gain, so its structure is the one to which the parallel start relaxed. The list leaves out further states, from −1.1 up."]}}